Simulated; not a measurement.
{"stack_from_the_bottom_up": "Ru2Al3(110) | 7 atomic planes of Ta-terminated rock-salt TaN(111) | Ru2Al3(110)", "subject": "The electrical resistance and the adhesion of a thin crystalline layer between two conductors, as at the floor of a via in a chip's wiring.", "series": ["Conductors on both sides of 7 atomic planes of Ta-terminated rock-salt TaN(111) (what changes is the conductor, and with it the match of the lattices)", "Liners between two crystals of Ru2Al3(110) (what changes is the liner, which is one sheet, a film of about 1 nm, or a few such films)"], "method": {"structure": "Plane-wave PAW r²SCAN in our DFT code, at 0 K, with a smooth cutoff centred on 510 eV and no spin–orbit coupling. The slab has 305 atoms and 125 Å², with vacuum beyond it and a dipole correction. Its crystals share one plane lattice, at which each bulk was relaxed along the normal. Each lead's outer planes keep that bulk's spacing, and the upper ones move as one block. The rest was relaxed with 6 k-points in the plane and 0.2 eV of Gaussian smearing, without spin.", "search": "The learned potentials PET-MAD-XS and PET-MAD proposed forms, in 495 relaxations and short anneals. Those varied each crystal's translation and twin, and the number of each lead's atoms at its face (by whole formula units), which come from or go to its bulk. 2 of 2 independent searches ended within 0.01 J/m² of PET-MAD's lowest. r²SCAN relaxed 3 forms, and the lowest that kept both leads' crystals whole is given, whose start PET-MAD had put 0.02 J/m² over its own. The faces, their terminations and orientation, and the repeat were chosen, and not searched. The interfaces were kept sharp, so mixing and reaction weren't tried. A separate search, which let N move, follows the structure.", "resistance": "Landauer transmission at zero bias between two semi-infinite perfect crystals, from plane-wave PAW DFT in our DFT code, in r²SCAN, PBEsol and LAK (the meta-GGA of Lebeda, Aschebrock and Kümmel), all on one structure. The junction's potential comes from a slab of 505 atoms, with about 15 Å or more of each crystal, k-points that span 38 Å or more, a Gaussian smearing of 0.1 eV and no search for lower electronic states. Each crystal's potential comes from a bulk run of its own. The plane waves fade out smoothly around 510 eV in r²SCAN, 480 eV in PBEsol and 570 eV in LAK. The conductance per area, G, is averaged over the electrons' energies at 300 K, with the atoms at rest, and is summed over 42 inequivalent k-points in r²SCAN, on a fixed mesh of 10×8. With G₁ and G₂ the perfect crystals' ballistic conductances, the specific resistance is 1/G − (1/G₁ + 1/G₂)/2, a formula that takes the arriving electrons' directions to be randomised. 1 fΩ m² is 10⁻¹⁵ Ω m².", "adhesion": "The work of adhesion parts two materials. A bare lead is left with a perfect, pure face, for which any atoms come from or go to its bulk, and a film stays on its other side. The stack has the same layers from both ends, so only its upper side was parted. Each half keeps the stack's plane lattice, and was shaken and relaxed by r²SCAN, with no search for reconstructions. The energies are single points with 14 k-points and 0.15 eV of smearing, extrapolated to none, each with a search for lower electronic states, which tries other magnetic orders in r²SCAN only. PBEsol and RPBE use r²SCAN's structures, scaled evenly to their own mean volume of the two leads."}, "checks_and_errors": {"resistance": "This method missed its lab check. On sharp joins of 27 pairs of elemental metals, the main method differed from the resistances measured in cold, mostly sputtered multilayers by a factor of 1.8 on average, with 16 too high, and several off by over threefold. A magnet counted by a quarter of the sum of its two spins' resistances. Without the 4 pairs that mix most in those samples the mean factor was 1.6. Where two pairs' measurements differ by over 75%, it ordered them rightly 83% of the time. Through a layer of h-BN it was many orders of magnitude under the one measurement, whose transferred sheet may not have been in clean contact. We found no usable measurement for a conducting liner, a residue or a compound's join. As a second code, SIESTA with TBtrans repeated 88 of our smaller junctions in PBEsol, on the same structures and by the same formula. Of those, 53 had a liner or residue, and 81 were drawn at random. It gave no result on 2 more. It hadn't finished 2 more. Our DFT code's whole resistance differed from SIESTA's by a median 1.9%, and by at most 17%.", "adhesion": "Works of adhesion missed our lab check, on 12 similar pairs, nearly all with Cu. Clean cells at 0 K differed from the measurements, most of which were made hot, by 99% of their size on average (10 too high).", "our_tests_of_these_stacks": "In 12 stacks, longer leads with refined k-points moved the resistance by under 4%, but by 9% through graphene. In eight, denser k-points moved the work by under 1%. Relaxing 4 Å more of each lead moved the work by up to 3%, and the resistance by up to 4% in six joins and by 5, 9 and 21% through three crystalline films. In 11 such stacks drawn at random, a search of twice the effort from another seed found a form over 0.01 J/m² lower once, by 0.08 J/m². The match matters more: Mo(001) | TiN(001) | Mo(001) had about three times the resistance and twice the adhesion with Mo[100] along TiN[110], atom for atom, as with their cube axes aligned, at 8:9 cells. ", "limits": "The film has no vacancies or grain boundaries, and its atoms are at rest, so it lacks a real film's own resistivity, and its resistance needn't rise with its thickness. A real liner is often amorphous, off its formula or oxidised. A small repeat has no widely spaced misfit dislocations, and fixes the crystals' orientation and strain. The given work keeps TaN's Ta face ideal, both in the stack and bare, though the bare face is only a local minimum. "}, "layers_in_r²SCAN": {"lower Ru2Al3": {"crystal": "Os2Al3 type", "surface_cells": 4, "principal_strains_in_the_plane_percent": [1.7, -1.3], "strain_along_the_normal_percent": -0.1}, "TaN": {"crystal": "rock salt", "surface_cells": 15, "principal_strains_in_the_plane_percent": [2.7, -3.2], "height_from_its_lowest_atom_to_its_highest_A": 7.92, "mean_and_largest_distance_of_an_atom_from_its_crystal's_site_A": [0.22, 0.49], "least_angle_between_its_closest_rows_of_metal_atoms_and_those_of_the_crystal_below_deg": 11}, "upper Ru2Al3": {"crystal": "Os2Al3 type", "surface_cells": 4, "principal_strains_in_the_plane_percent": [1.7, -1.3], "strain_along_the_normal_percent": -0.1, "least_angle_between_its_closest_rows_of_metal_atoms_and_those_of_the_crystal_below_deg": 11}, "atoms_added_to_the_lower_and_the_upper_lead's_perfect_face": [0, 0]}, "resistance": {"by_method": {"r²SCAN": {"specific_resistance_fOhm_m2": 4.65, "conductance_per_fOhm_m2": 0.1517, "perfect_crystal's_ballistic_conductance_per_fOhm_m2": 0.514, "percent_of_channels_reflected": 70.5, "change_in_the_resistance_on_every_other_k_point_percent": 0.2}, "PBEsol": {"specific_resistance_fOhm_m2": 4.4, "conductance_per_fOhm_m2": 0.1581, "perfect_crystal's_ballistic_conductance_per_fOhm_m2": 0.52, "percent_of_channels_reflected": 69.6, "change_in_the_resistance_on_every_other_k_point_percent": 0.4}, "LAK": {"specific_resistance_fOhm_m2": 4.84, "conductance_per_fOhm_m2": 0.147, "perfect_crystal's_ballistic_conductance_per_fOhm_m2": 0.509, "percent_of_channels_reflected": 71.1, "change_in_the_resistance_on_every_other_k_point_percent": 0.4}}, "range_across_methods_as_percent_of_their_mean": 9.4, "what_it_adds_to_a_via_of_10_by_10_nm_in_r²SCAN_ohm": 46.5}, "adhesion": {"TaN | upper Ru2Al3": {"work_of_adhesion_J_m2": {"r²SCAN": 4.62, "PBEsol": 4.76, "RPBE": 3.96}, "work_functions_of_the_parted_faces_in_r²SCAN_eV": {"lower half": 4.89, "upper half": 4.61}}}, "other_low_forms": [{"r²SCAN_energy_over_the_given_form_J_m2": 0.015, "r²SCAN_specific_resistance_fOhm_m2": 4.38}], "with_copper_for_comparison": {"Cu(111) | 7 atomic planes of Ta-terminated rock-salt TaN(111) | Cu(111)": {"specific_resistance_fOhm_m2": {"r²SCAN": 2.15, "PBEsol": 2.08, "LAK": 2.22}, "least_work_of_adhesion_J_m2": {"r²SCAN": 4.02, "PBEsol": 4.27, "RPBE": 3.26}, "notes": ["These values are for the TaN's ideal Ta face. The lowest form that we found with N moved out from beneath such a face (2 N at the lower face and 2 N at the upper face, where each plane has 9 sites) is 0.63 J/m² lower in r²SCAN (8% of the two interfaces' summed works). Its resistance in fΩ m² is 3.26 in r²SCAN, 3.02 in PBEsol and 3.39 in LAK. Parting that form where it has such N takes 3.08 and 3.06 J/m² in r²SCAN, counted to bare TaN that keeps the moved N, and not to the ideal bare face, which mostly lies higher. That form also has the other twin and another number of atoms at a conductor's face."]}}, "bonds_and_charges_in_r²SCAN": {"lower Ru2Al3 | TaN": {"spacing_of_the_two_first_layers_A": 2.35, "their_ranges_of_heights_A": [0.55, 0.25], "pairs_of_the_two_materials": {"Al-N": {"shortest_A": 3.53}, "Al-Ta": {"shortest_A": 2.57, "within_3.19_A": {"per_nm2": 19.2, "mean_A": 2.86}}, "Ru-N": {"shortest_A": 3.54}, "Ru-Ta": {"shortest_A": 2.48, "within_3.48_A": {"per_nm2": 18.4, "mean_A": 2.94}}}, "atoms_at_the_interface": {"lower Ru2Al3": {"Ru": {"atoms": 8, "mean_bader_charge_e": -2.55}, "Al": {"atoms": 12, "mean_bader_charge_e": 1.7}}, "TaN": {"Ta": {"atoms": 15, "mean_bader_charge_e": 1.05}}}}, "TaN | upper Ru2Al3": {"spacing_of_the_two_first_layers_A": 2.34, "their_ranges_of_heights_A": [0.23, 0.55], "pairs_of_the_two_materials": {"N-Al": {"shortest_A": 3.69}, "N-Ru": {"shortest_A": 3.47}, "Ta-Al": {"shortest_A": 2.59, "within_3.19_A": {"per_nm2": 20.8, "mean_A": 2.87}}, "Ta-Ru": {"shortest_A": 2.48, "within_3.48_A": {"per_nm2": 18.4, "mean_A": 2.94}}}, "atoms_at_the_interface": {"TaN": {"Ta": {"atoms": 15, "mean_bader_charge_e": 1.05}}, "upper Ru2Al3": {"Al": {"atoms": 12, "mean_bader_charge_e": 1.71}, "Ru": {"atoms": 8, "mean_bader_charge_e": -2.53}}}}, "the leads' deeper relaxed planes": {"lower Ru2Al3": {"Ru": {"atoms": 16, "mean_bader_charge_e": -3.06}, "Al": {"atoms": 24, "mean_bader_charge_e": 1.95}}, "upper Ru2Al3": {"Al": {"atoms": 24, "mean_bader_charge_e": 1.95}, "Ru": {"atoms": 16, "mean_bader_charge_e": -3.07}}}, "net_bader_charge_e_per_nm2": {"lower Ru2Al3": -1.9, "TaN": 3.8, "upper Ru2Al3": -1.9}}, "notes": ["These values are for the TaN's ideal Ta face. The lowest form that we found with N moved out from beneath such a face (4 N at the lower face and 4 N at the upper face, where each plane has 15 sites) is 0.02 J/m² higher in r²SCAN (0.2% of the two interfaces' summed works). Single points by RPBE put it lower."], "structure": {"about": "The relaxed slab. Its first 40 atoms and its next 40 are perfect crystal, which the lower and the upper lead continue.", "cell_A": [[9.5597, 0.0, 0.0], [-1.8954, 13.0536, 0.0], [0.0, 0.0, 43.0]], "atoms_A": [["Ru", 6.365, 5.943, 8.673], ["Ru", 0.637, 12.47, 8.673], ["Ru", -0.331, 2.679, 8.673], ["Ru", 3.501, 9.206, 8.673], ["Ru", 7.996, 10.374, 8.673], ["Ru", 4.163, 3.847, 8.673], ["Ru", 1.3, 7.111, 8.673], ["Ru", 7.027, 0.584, 8.673], ["Al", -1.067, 7.894, 8.673], ["Al", 4.66, 1.367, 8.673], ["Al", 1.796, 4.631, 8.673], ["Al", 5.629, 11.157, 8.673], ["Al", 5.868, 8.423, 8.673], ["Al", 2.036, 1.896, 8.673], ["Al", 8.732, 5.16, 8.673], ["Al", 3.004, 11.686, 8.673], ["Al", 3.832, 6.527, 8.673], ["Al", 0.0, 0.0, 8.673], ["Al", 6.696, 3.263, 8.673], ["Al", 0.968, 9.79, 8.673], ["Ru", 4.933, 7.575, 6.5], ["Ru", 1.101, 1.048, 6.5], ["Ru", 7.797, 4.311, 6.5], ["Ru", 2.069, 10.838, 6.5], ["Ru", 6.564, 12.006, 6.5], ["Ru", 2.731, 5.479, 6.5], ["Ru", -0.132, 8.742, 6.5], ["Ru", 5.595, 2.216, 6.5], ["Al", 7.06, 9.526, 6.5], ["Al", 3.228, 2.999, 6.5], ["Al", 0.365, 6.262, 6.5], ["Al", 4.197, 12.789, 6.5], ["Al", 4.436, 10.055, 6.5], ["Al", 0.604, 3.528, 6.5], ["Al", 7.3, 6.791, 6.5], ["Al", 3.468, 0.265, 6.5], ["Al", 2.4, 8.159, 6.5], ["Al", 8.128, 1.632, 6.5], ["Al", 5.264, 4.895, 6.5], ["Al", -0.464, 11.422, 6.5], ["Al", 5.247, 12.494, 34.089], ["Al", 1.414, 5.967, 34.089], ["Al", 8.11, 9.231, 34.089], ["Al", 4.278, 2.704, 34.089], ["Al", 9.178, 1.337, 34.089], ["Al", 3.45, 7.864, 34.089], ["Al", 0.586, 11.127, 34.089], ["Al", 6.314, 4.6, 34.089], ["Al", 2.242, 0.808, 34.089], ["Al", 6.075, 7.334, 34.089], ["Al", 3.211, 10.598, 34.089], ["Al", 8.938, 4.071, 34.089], ["Ru", 1.746, 3.288, 34.089], ["Ru", 5.578, 9.815, 34.089], ["Ru", 4.609, 0.024, 34.089], ["Ru", 8.442, 6.551, 34.089], ["Ru", 7.779, 11.91, 34.089], ["Ru", 3.947, 5.383, 34.089], ["Ru", 1.083, 8.647, 34.089], ["Ru", 6.811, 2.12, 34.089], ["Al", 6.678, 10.862, 36.261], ["Al", 2.846, 4.336, 36.261], ["Al", -0.017, 7.599, 36.261], ["Al", 5.71, 1.072, 36.261], ["Al", -0.846, 12.759, 36.261], ["Al", 4.882, 6.232, 36.261], ["Al", 2.018, 9.495, 36.261], ["Al", 7.746, 2.968, 36.261], ["Al", 1.779, 12.23, 36.261], ["Al", 7.507, 5.703, 36.261], ["Al", 4.643, 8.966, 36.261], ["Al", 0.811, 2.439, 36.261], ["Ru", 3.178, 1.656, 36.261], ["Ru", 7.01, 8.183, 36.261], ["Ru", 4.146, 11.446, 36.261], ["Ru", 0.314, 4.92, 36.261], ["Ru", -0.349, 10.278, 36.261], ["Ru", 5.379, 3.752, 36.261], ["Ru", 2.515, 7.015, 36.261], ["Ru", 8.243, 0.488, 36.261], ["Ru", 1.14, 1.079, 15.325], ["Ru", 4.901, 7.613, 15.385], ["Ru", 1.851, 10.626, 15.274], ["Ru", 7.948, 4.411, 15.239], ["Ru", 2.755, 5.304, 15.233], ["Ru", 6.675, 12.189, 15.228], ["Ru", 5.697, 2.292, 15.308], ["Ru", -0.286, 8.693, 15.328], ["Al", 3.203, 2.811, 15.262], ["Al", 6.965, 9.718, 15.192], ["Al", 4.295, 12.849, 15.273], ["Al", 0.422, 6.159, 15.256], ["Al", 0.702, 3.528, 14.865], ["Al", 4.331, 10.157, 15.194], ["Al", 3.52, 0.13, 15.265], ["Al", 7.329, 6.924, 15.306], ["Al", 8.146, 1.753, 15.011], ["Al", 2.382, 8.061, 15.154], ["Al", -0.491, 11.432, 14.836], ["Al", 5.295, 4.851, 15.129], ["Ru", -0.343, 2.675, 12.935], ["Ru", 3.483, 9.2, 13.063], ["Ru", 0.68, 12.492, 13.011], ["Ru", 6.407, 5.982, 13.09], ["Ru", 1.281, 7.093, 13.062], ["Ru", 7.017, 0.59, 13.042], ["Ru", 4.177, 3.804, 13.032], ["Ru", 7.949, 10.351, 12.977], ["Al", 1.856, 4.653, 12.904], ["Al", 5.618, 11.19, 13.03], ["Al", 4.666, 1.349, 13.062], ["Al", -1.111, 7.864, 13.022], ["Al", 8.786, 5.201, 12.971], ["Al", 3.003, 11.664, 13.073], ["Al", 2.061, 1.907, 12.997], ["Al", 5.858, 8.447, 13.061], ["Al", 6.701, 3.296, 13.003], ["Al", 0.93, 9.74, 12.955], ["Al", 0.014, 0.028, 12.946], ["Al", 3.858, 6.519, 13.055], ["Ru", 7.797, 4.316, 10.845], ["Ru", 2.073, 10.847, 10.858], ["Ru", 1.111, 1.046, 10.835], ["Ru", 4.935, 7.58, 10.872], ["Ru", -0.145, 8.731, 10.85], ["Ru", 5.596, 2.199, 10.849], ["Ru", 2.757, 5.504, 10.826], ["Ru", 6.553, 11.997, 10.843], ["Al", 0.375, 6.269, 10.823], ["Al", 4.187, 12.775, 10.847], ["Al", 3.241, 3.004, 10.83], ["Al", 7.035, 9.504, 10.813], ["Al", 7.298, 6.788, 10.841], ["Al", 3.489, 0.282, 10.818], ["Al", 0.608, 3.529, 10.792], ["Al", 4.429, 10.054, 10.85], ["Al", 5.276, 4.894, 10.861], ["Al", -0.464, 11.422, 10.818], ["Al", 8.117, 1.613, 10.805], ["Al", 2.398, 8.168, 10.843], ["Ta", -0.758, 6.278, 17.656], ["Ta", 2.476, 6.274, 17.512], ["Ta", 5.627, 6.248, 17.586], ["Ta", 7.168, 3.697, 17.509], ["Ta", 1.027, 3.703, 17.408], ["Ta", 4.134, 3.759, 17.628], ["Ta", 5.711, 1.102, 17.591], ["Ta", 9.031, 0.956, 17.533], ["Ta", 2.627, 1.113, 17.659], ["Ta", 2.512, 11.559, 17.478], ["Ta", 5.543, 11.463, 17.485], ["Ta", -0.885, 11.445, 17.427], ["Ta", 0.869, 8.875, 17.558], ["Ta", 3.956, 8.893, 17.559], ["Ta", 7.248, 8.778, 17.66], ["N", -0.614, 4.392, 18.632], ["N", 2.398, 4.61, 18.901], ["N", 5.61, 4.558, 19.006], ["N", 7.414, 1.88, 18.699], ["N", 0.823, 2.009, 18.811], ["N", 4.271, 1.95, 18.907], ["N", 3.971, 12.373, 18.974], ["N", 7.038, 12.371, 18.816], ["N", 0.837, 12.225, 18.574], ["N", 2.371, 9.821, 18.867], ["N", 5.588, 9.693, 18.754], ["N", -0.627, 9.77, 18.804], ["N", 0.916, 7.171, 18.853], ["N", 4.083, 7.132, 18.793], ["N", 6.951, 7.127, 19.03], ["Ta", 7.325, 5.282, 20.074], ["Ta", 0.634, 5.428, 20.125], ["Ta", 3.975, 5.538, 20.257], ["Ta", 5.922, 2.745, 20.126], ["Ta", 8.835, 2.8, 20.093], ["Ta", 2.534, 2.739, 19.929], ["Ta", 4.025, 0.145, 20.122], ["Ta", 7.304, 0.345, 20.249], ["Ta", 1.141, 0.086, 19.912], ["Ta", 0.774, 10.761, 20.18], ["Ta", 4.038, 10.508, 20.124], ["Ta", 7.211, 10.578, 19.898], ["Ta", -0.83, 7.936, 19.945], ["Ta", 2.54, 8.002, 20.109], ["Ta", 5.435, 8.096, 20.258], ["N", 6.904, 3.855, 21.633], ["N", 1.002, 3.678, 21.323], ["N", 4.059, 3.628, 21.347], ["N", 5.535, 1.098, 21.448], ["N", 9.206, 0.91, 21.068], ["N", 2.481, 1.141, 21.414], ["N", 2.493, 11.495, 21.385], ["N", 5.606, 11.483, 21.246], ["N", -1.036, 11.556, 21.374], ["N", 0.781, 8.863, 21.273], ["N", 3.671, 8.959, 21.628], ["N", 7.204, 8.921, 21.305], ["N", -0.924, 6.404, 21.499], ["N", 2.168, 6.329, 21.451], ["N", 5.708, 6.231, 21.329], ["Ta", 5.4, 4.689, 22.81], ["Ta", 8.782, 4.451, 22.465], ["Ta", 2.514, 4.58, 22.697], ["Ta", 4.014, 2.039, 22.853], ["Ta", 7.267, 1.991, 22.655], ["Ta", 0.603, 2.001, 22.607], ["Ta", 0.675, 12.311, 22.516], ["Ta", 4.023, 12.419, 22.635], ["Ta", 6.83, 12.576, 22.658], ["Ta", -0.808, 9.781, 22.589], ["Ta", 2.111, 9.883, 22.764], ["Ta", 5.445, 9.754, 22.588], ["Ta", 6.915, 7.311, 22.735], ["Ta", 0.61, 7.299, 22.784], ["Ta", 3.919, 7.079, 22.654], ["N", 5.748, 2.811, 23.934], ["N", 8.73, 2.902, 24.008], ["N", 2.261, 2.74, 23.889], ["N", 4.117, 0.177, 23.903], ["N", 7.205, 0.345, 24.12], ["N", 0.888, 0.225, 23.785], ["N", 0.423, 10.725, 24.035], ["N", 3.851, 10.699, 23.899], ["N", 7.049, 10.703, 23.736], ["N", -1.083, 8.171, 23.999], ["N", 2.345, 7.987, 23.903], ["N", 5.331, 8.068, 24.048], ["N", 7.158, 5.492, 23.846], ["N", 0.683, 5.407, 23.82], ["N", 3.872, 5.603, 24.221], ["Ta", 3.915, 3.672, 25.098], ["Ta", 7.108, 3.823, 25.224], ["Ta", 0.81, 3.743, 25.182], ["Ta", 2.38, 1.03, 25.262], ["Ta", 5.537, 1.155, 25.307], ["Ta", 8.867, 1.122, 25.306], ["Ta", -1.137, 11.551, 25.186], ["Ta", 2.07, 11.455, 25.119], ["Ta", 5.388, 11.558, 25.21], ["Ta", 6.925, 9.028, 25.249], ["Ta", 0.603, 8.874, 25.198], ["Ta", 3.746, 9.021, 25.177], ["Ta", 5.64, 6.315, 25.327], ["Ta", -0.907, 6.376, 25.181], ["Ta", 2.17, 6.272, 25.244], ["Al", 2.812, 4.436, 27.595], ["Al", 6.709, 10.765, 27.608], ["Al", 5.695, 1.078, 27.935], ["Al", 0.007, 7.556, 27.677], ["Al", 4.903, 6.242, 27.813], ["Al", -0.917, 12.815, 27.542], ["Al", 7.801, 2.786, 27.58], ["Al", 2.087, 9.674, 27.479], ["Al", 7.445, 5.547, 27.532], ["Al", 1.713, 12.399, 27.564], ["Al", 0.883, 2.403, 27.545], ["Al", 4.697, 8.942, 27.644], ["Ru", 7.012, 8.034, 27.54], ["Ru", 3.306, 1.816, 27.485], ["Ru", 0.306, 4.92, 27.405], ["Ru", 4.054, 11.438, 27.405], ["Ru", 5.442, 3.754, 27.424], ["Ru", -0.349, 10.267, 27.386], ["Ru", 8.064, 0.299, 27.546], ["Ru", 2.614, 7.187, 27.502], ["Al", 4.282, 2.738, 29.806], ["Al", 8.141, 9.22, 29.726], ["Al", 5.215, 12.451, 29.825], ["Al", 1.398, 5.987, 29.727], ["Al", 6.31, 4.612, 29.758], ["Al", 0.591, 11.147, 29.708], ["Al", 9.181, 1.312, 29.717], ["Al", 3.477, 7.887, 29.811], ["Al", 8.929, 4.05, 29.727], ["Al", 3.196, 10.579, 29.736], ["Al", 2.231, 0.842, 29.712], ["Al", 6.102, 7.347, 29.835], ["Ru", 8.432, 6.51, 29.724], ["Ru", 4.56, 0.006, 29.78], ["Ru", 1.74, 3.306, 29.696], ["Ru", 5.593, 9.817, 29.737], ["Ru", 6.84, 2.14, 29.781], ["Ru", 1.124, 8.683, 29.69], ["Ru", 7.778, 11.902, 29.695], ["Ru", 3.907, 5.378, 29.776], ["Al", 5.706, 1.07, 31.952], ["Al", -0.011, 7.6, 31.902], ["Al", 6.687, 10.875, 31.935], ["Al", 2.834, 4.321, 31.946], ["Al", 7.763, 2.987, 31.954], ["Al", 2.022, 9.493, 31.922], ["Al", -0.845, 12.764, 31.908], ["Al", 4.874, 6.228, 31.949], ["Al", 0.807, 2.435, 31.909], ["Al", 4.655, 8.971, 31.945], ["Al", 1.754, 12.208, 31.951], ["Al", 7.508, 5.706, 31.932], ["Ru", 0.311, 4.909, 31.908], ["Ru", 4.136, 11.437, 31.915], ["Ru", 3.165, 1.65, 31.911], ["Ru", 7.029, 8.199, 31.929], ["Ru", 8.25, 0.497, 31.91], ["Ru", 2.506, 7.01, 31.919], ["Ru", -0.341, 10.287, 31.896], ["Ru", 5.38, 3.756, 31.922]]}, "forms_with_N_moved_into_an_interface": {"method": "A separate search moved N from the plane just beneath either Ta face into the interface, and left vacancies. An N counts as moved if it ends beyond the outer Ta plane's mean height. In 405 relaxations, the learned potentials PET-MAD-XS and PET-MAD varied how many moved, their places and the crystals' translation. r²SCAN relaxed their lowest form for 4 counts of moved N. The share between the two faces is the potentials' choice, and an energy covers both. N wasn't taken from deeper planes or dissolved in a neighbour, so a lower form may well exist, and no barrier was calculated. The single points, transmissions and partings are made as for the given form, and the last two only where this one is lower.", "r²SCAN_energy_over_the_lowest_ideal_form_on_the_relaxations'_k_points_J_m2": {"1 N at the lower face and 0 at the upper": 0.02, "4 N at the lower face and 3 at the upper": 0.07, "4 N at the lower face and 4 at the upper": 0.02, "5 N at the lower face and 4 at the upper": 0.04}, "the_lowest": {"form": "At lower Ru2Al3 | TaN, 4 N, for a plane's 15, lie 0.9 to 1.1 Å beyond the mean height of the TaN's outer Ta plane, and 2.0 Å from the nearest atom (Al or Ru) of the other material. At TaN | upper Ru2Al3, 4 N, for a plane's 15, lie 1.0 to 1.1 Å beyond the mean height of the TaN's outer Ta plane, and 1.9 to 2.0 Å from the nearest atom (Al) of the other material.", "single_point_energy_over_the_given_form_J_m2": {"r²SCAN": 0.02, "PBEsol": 0.03, "RPBE": -0.03}}}, "run_times": ["r²SCAN relaxation of a bulk crystal, in our DFT code (5 atoms): 24 s on 16 vCPUs (AMD EPYC).", "r²SCAN relaxation of a bulk crystal, in our DFT code (2 atoms): 6 s on 8 vCPUs (AMD EPYC).", "r²SCAN relaxation of the bulk crystals on their common plane lattice, in our DFT code (5 atoms): 157 s on 16 vCPUs (Intel Xeon).", "search for the stack's forms with the learned potentials PET-MAD-XS and PET-MAD, 2 runs (305 atoms): 1,494 to 2,874 s each on 32 vCPUs (Intel Xeon).", "r²SCAN relaxation of the stack, in our DFT code, 7 runs (305 atoms): 69 to 105 s each on one H100.", "r²SCAN single point, in our DFT code, 4 runs (205 to 305 atoms): 133 to 192 s each on one H100.", "r²SCAN relaxation of one of the parted halves, in our DFT code (205 atoms): 61 s on one H100.", "PBEsol relaxation of a bulk crystal, in our DFT code (5 atoms): 64 s on 16 vCPUs (Intel Xeon).", "PBEsol single point, in our DFT code, 3 runs (205 to 305 atoms): 62 to 90 s each on one H100.", "RPBE relaxation of a bulk crystal, in our DFT code (5 atoms): 78 s on 16 vCPUs (Intel Xeon).", "RPBE single point, in our DFT code, 3 runs (205 to 305 atoms): 63 to 95 s each on one H100.", "r²SCAN relaxation of one of the parted halves, in our DFT code (100 atoms): 177 s on 16 vCPUs (Intel Xeon).", "r²SCAN single point, in our DFT code (100 atoms): 2,658 s on 16 vCPUs (Intel Xeon).", "PBEsol single point, in our DFT code (100 atoms): 707 s on 16 vCPUs (AMD EPYC).", "RPBE single point, in our DFT code (100 atoms): 770 s on 16 vCPUs (Intel Xeon).", "r²SCAN transmission in our DFT code, 2 runs (505 atoms): 449 to 470 s each on one H100.", "PBEsol transmission in our DFT code (505 atoms): 275 s on one H100.", "LAK transmission in our DFT code (505 atoms): 658 s on one H100.", "search for forms with N moved into an interface with the learned potentials PET-MAD-XS and PET-MAD (305 atoms): 1,632 s on 32 vCPUs (AMD EPYC)."]}